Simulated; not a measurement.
{"formula": "CrMoO4Cl", "space_group": "C2/m", "property": "effective masses", "method": {"name": "r²SCAN+U without spin–orbit coupling or phonons, as the bare bands' conductivity masses, averaged over each edge's carriers at 300 K", "program": "The DFT code and BoltzTraP2 26.3.1"}, "notes": ["A carrier's mass is the harmonic mean over directions.", "The distance to the next band is the least at one k-point, among the states within 0.1 eV of the edge.", "The masses are averaged over magnetic domains.", "The moments are held in their order, which a real crystal may have lost at 300 K. Another order, even of nearly the same energy, can halve or double a heavy mass.", "Values are capped at 50 mₑ. A heavier mass is only rough, and the interpolation's noise can make it far too light.", "These masses can depend strongly on the U, and with the same U two codes differed by a quarter in one of our tests. Real carriers in such a crystal may hop as small polarons, which are left out.", "The remaining notes are on the crystal's structure and ground state.", "In our tests on oxides, the gap in r²SCAN with a U missed measured ones by 0.5 eV on average, and was about as often too wide as too narrow.", "r²SCAN+U can choose the wrong magnetic order, or give one to a crystal that really has none."], "caution": "Some of these results are doubtful; see the notes after them.", "values": {"electron_mass_mₑ": 7.4, "electron_masses_by_direction_mₑ": {"along b": 4.2, "at 11° from c": 9.7, "at 11° from the normal to the bc plane": 16}, "electron_density_of_states_mass_mₑ": 8.4, "effective_density_of_conduction_states_at_300_K_per_cm3": 6.1e+20, "distance_to_the_next_conduction_band_of_its_spin_eV": 0.03, "hole_mass_mₑ": 10, "hole_masses_by_direction_mₑ": {"along a": 7.4, "along b": 7.5, "normal to the ab plane": "over 50"}, "hole_density_of_states_mass_mₑ": 8.6, "effective_density_of_valence_states_at_300_K_per_cm3": 6.3e+20, "distance_to_the_next_valence_band_of_its_spin_eV": 0.13}, "structure": {"cell": {"a": 8.855, "b": 6.736, "c": 8.822, "beta": 119.07}, "sites": [["Cr", "4i", 0.0432, 0, 0.216], ["Mo", "4i", 0.3098, 0, 0.6746], ["O", "4i", 0.1214, 0, 0.6951], ["O", "4i", 0.2457, 0, 0.4501], ["O", "8j", 0.0612, 0.2897, 0.2261], ["Cl", "4i", 0.2005, 0, 0.0647]], "relaxed_in": "r²SCAN+U (U = 1 eV on Cr and 2.7 eV on Mo)", "starting_structure": "a calculated one from the Alexandria database"}, "ground_state": {"method": "r²SCAN+U", "program": "dft", "energy_above_hull_meV_per_atom": 13, "magnetic_order": "antiferromagnetic"}, "notes_on_the_results": {"notes": ["Holes: 7.38 mₑ along a, 7.52 along b and 52 normal to the ab plane, with a harmonic mean of 10.4. Their density-of-states mass, with all bands and valleys, is 8.60 mₑ. At the edge's own wavevector, the next band of its spin lies 0.16 eV lower. Among the states within 0.1 eV of the edge, that vertical distance falls to about 0.13 eV.", "The magnetic cell is twice as large as the crystal's primitive cell. That folds the bands, so the next band can be the same one, brought from another wavevector."], "on_the_method": {"known_error": "We have no test on magnets or on bands as narrow as its electrons' and holes', whose masses depend strongly on the functional and the U, and whose real carriers often hop as small polarons."}}, "run_times": {"this_property": ["r²SCAN+U single point with band energies, 6 runs (28 atoms, 96 k-points, spin-polarised): from 43 s (bands at 1 k-point) to 4.3 min (bands at 320 k-points) on 16 vCPUs (Intel Xeon), summing to 15 min.", "BoltzTraP2, band interpolation and Boltzmann transport (28 atoms, 20 bands, 404 irreducible k-points): 13 s on 4 vCPUs (AMD EPYC).", "Together these used 4.0 vCPU-hours."]}}